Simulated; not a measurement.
{"title": "Infrared bands of the groups that end amorphous Si₂N₂O with 1.7 NH₂, 3.4 OH and 3.4 NH per nm²", "sort": "a face's ending", "surface": "amorphous Si₂N₂O with 1.7 NH₂, 3.4 OH and 3.4 NH per nm²", "series": [{"series": "faces that are ended with NHₓ and OH", "what_changes": "the surface", "here": "amorphous Si₂N₂O with 1.7 NH₂, 3.4 OH and 3.4 NH per nm²"}], "method": {"structures": "The slab was cut from a glass that learned NEP potentials quenched from the melt, and that r²SCAN+rVV10 relaxed to zero stress. Its lower part is held, and the cut bonds there are capped with H. The learned PET-MAD-S 1.6 annealed both the glass and the slab's top, and r²SCAN+rVV10 then chose among several forms. This is one patch of 1.2 nm² of one glass, whose sites differ from each other and from other patches'. Its top has tetrahedra that share an edge, which may be unusually reactive. r²SCAN+rVV10 in our DFT code relaxed the slab. The periodic cell is 10.92 by 10.79 Å at 90°, with about 10 Å of vacuum along z. For this record each method relaxed all but the 43 held atoms again, in that same cell, by our quasi-Newton optimiser on VASP's forces, to 0.015 eV/Å unless a doubt says otherwise.", "dft": "Plane-wave PAW DFT in VASP 6.6.1, with a cutoff of 520 eV, the Γ point alone, Gaussian smearing of 0.01 eV, a dipole correction, and no spin unless a note says so. A value is r²SCAN+rVV10's unless it names another method.", "vibrations": "Each method's force constants are from central differences of its forces, at ±0.03 Å, or ±0.015 Å for an H on C, N, O, F or another H. Only the atoms whose positions are listed move: the top's ending groups, and usually the atoms that hold them. The others are held in place, and atoms that a translation of the slab relates share their constants.", "bands": "A band gathers nearby modes with one assignment, and gives their summed intensity and their mean wavenumber, weighted by the intensities of r²SCAN+rVV10's modes. Another method's modes, and those with every moving H replaced by D, are matched by overlap, and left out where that is poor. Modes under 300 cm⁻¹ aren't given, nor the slab's own, nor most that are dark because like groups move out of phase. A band's coupling is the kinetic energy that the held neighbours would have as free masses, as a share of its own. It's stated from 4%, where the band is less sure, and the band is left out from 8%, or from 30% for a ligand's own motion. Some that are given still lie among the slab's own phonons, and would mix with them.", "assignments": "Our code makes the assignments, by each bond's share of the potential energy and the bends' kinetic energies. Shares are rough for bends, and for bonds in a ring or a bridge, so a name with a share under half is unsure too. “On” lists a group's bonded neighbours, and a dash says nothing of a bond's order. Symmetric and antisymmetric compare a bridge's bonds to like atoms, and otherwise the like bonds of the atom that is named first. A skeletal bend changes the directions of the named atom's bonds to heavy atoms. Its share is scaled down above 1100 cm⁻¹, where such motion is mostly recoil. A group is called hydrogen-bonded if its H points towards a C, N, O or F within 2.2 Å, and weakly so within 2.6 Å. Those limits are 2.3 and 2.9 Å for a heavier chalcogen or halogen, and 1.8 and 2.05 Å for a hydride. A force constant is the Cartesian one between the bond's two atoms, along the bond, and not a valence one.", "intensities": "An intensity is the usual double-harmonic one, per mole of cells, for only the named directions of the field. The normal one is from the slope of the whole cell's dipole, so it includes the slab's screening, and is that for a field in the vacuum. The in-plane one sums both directions, from PBEsol's Born charges by perturbation theory, with no dipole correction. These are rough on so few k-points, and what their sum misses zero by is taken off the slab's own heavy atoms. ", "anharmonicity": "“With anharmonicity” is an estimate for stretches of H, which takes each bond as a Morse oscillator whose exponent is from DFT's forces at ±0.06 Å, with one exponent for all of a carbon's H. It's rough for hydrogen-bonded groups."}, "known_errors": ["Against 27 measured bands of groups on oxides and nitrides, mostly as powders or films, r²SCAN+rVV10's wavenumbers (with anharmonicity for stretches of H, and otherwise harmonic) are a median 1.5% off, or 27 cm⁻¹, with 11 too high. 25 are within 6%, and the worst is 9% off. Of 24 differences of 20 cm⁻¹ or more between like bands, 19 have the right sign, and their median error is 60%. 2 more measured bands couldn't be matched with a calculated one. 1 hadn't finished, and couldn't turn the verdict. That missed our marks, which were a median of 2.5%, nine in ten within 6%, four signs in five, and differences to 50%.", "Intensities weren't checked on surfaces. In 21 measured bands of 8 small gases, r²SCAN+rVV10's are a median 18% off, and lie between 0.7 and 1.6 times the measured ones, which are themselves unsure by 10 to 20%.", "On 10 structures, letting one more shell of atoms move moved the bands above 1200 cm⁻¹ by a median of under 0.1% (at most 0.9%), and moved or split the lower ones by a median 0.7% (at most 7.4%). The former's intensities of over 10 km/mol changed by a median of under 1% (at most 87%).", "On 10 structures, a cutoff of 800 eV with finer grids (or on a metal a finer k-mesh and semicore shells) moved the bands above 1200 cm⁻¹ by a median 0.4% (at most 0.9%), and moved or split the lower ones by a median 0.2% (at most 2.1%). The former's intensities of over 10 km/mol changed by a median 3% (at most 25%).", "Wavenumbers are unscaled, and are for this one structure at rest, with its periodic images moving in phase. Overtones, Fermi resonances, line widths, temperature, other conformers and sites, and coupling to groups that are held are all left out."], "on_this_surface": {"moving_atoms": "Si₆N₆H₁₂O₄", "modes_given": "35 of 84", "bands": [{"assignment": "O–H stretch of OH on Si", "at": "O109", "modes": 1, "harmonic_per_cm": {"r²SCAN+rVV10": 3806, "rev-vdW-DF2": 3668, "PBEsol": 3703}, "with_anharmonicity_per_cm": 3620, "harmonic_with_D_per_cm": 2771, "normal_intensity_km_per_mol": {"r²SCAN+rVV10": 3.6, "rev-vdW-DF2": 3.1, "PBEsol": 4.1}, "in_plane_intensity_km_per_mol": {"PBEsol": 210}, "bond_Å": {"r²SCAN+rVV10": 0.963, "rev-vdW-DF2": 0.974, "PBEsol": 0.973}, "force_constant_eV_per_Å2": 49.6}, {"assignment": "O–H stretch of weakly hydrogen-bonded OH on Si", "at": "O104", "modes": 1, "harmonic_per_cm": {"r²SCAN+rVV10": 3750, "rev-vdW-DF2": 3576, "PBEsol": 3457}, "with_anharmonicity_per_cm": 3555, "harmonic_with_D_per_cm": 2730, "normal_intensity_km_per_mol": {"r²SCAN+rVV10": 15, "rev-vdW-DF2": 14, "PBEsol": 13}, "in_plane_intensity_km_per_mol": {"PBEsol": 590}, "bond_Å": {"r²SCAN+rVV10": 0.965, "rev-vdW-DF2": 0.978, "PBEsol": 0.985}, "force_constant_eV_per_Å2": 48.2, "hydrogen_bond": "2.58 Å from H to N"}, {"assignment": "O–H stretch of hydrogen-bonded OH on Si", "at": "O102", "modes": 1, "harmonic_per_cm": {"r²SCAN+rVV10": 3657, "rev-vdW-DF2": 3521, "PBEsol": 3432}, "with_anharmonicity_per_cm": 3447, "harmonic_with_D_per_cm": 2661, "normal_intensity_km_per_mol": {"r²SCAN+rVV10": 12, "rev-vdW-DF2": 11, "PBEsol": 4.2}, "in_plane_intensity_km_per_mol": {"PBEsol": 330}, "bond_Å": {"r²SCAN+rVV10": 0.968, "rev-vdW-DF2": 0.98, "PBEsol": 0.986}, "force_constant_eV_per_Å2": 45.2, "hydrogen_bond": "1.83 Å from H to O"}, {"assignment": "antisymmetric N–H stretch of NH₂ on Si", "at": "N106 N113", "modes": 2, "harmonic_per_cm": {"r²SCAN+rVV10": 3602, "rev-vdW-DF2": 3499, "PBEsol": 3521}, "range_per_cm": [3597, 3613], "with_anharmonicity_per_cm": 3445, "harmonic_with_D_per_cm": 2655, "normal_intensity_km_per_mol": {"r²SCAN+rVV10": 4.8, "rev-vdW-DF2": 8.2, "PBEsol": 11}, "in_plane_intensity_km_per_mol": {"PBEsol": 91}, "bond_Å": {"r²SCAN+rVV10": 1.011, "rev-vdW-DF2": 1.02, "PBEsol": 1.021}, "force_constant_eV_per_Å2": 42.2}, {"assignment": "N–H stretch of hydrogen-bonded NH on two Si", "at": "N81", "share_percent": 67, "mixed_with": "O–H stretch of hydrogen-bonded OH on Si (32%)", "modes": 1, "harmonic_per_cm": {"r²SCAN+rVV10": 3581, "rev-vdW-DF2": 3475, "PBEsol": 3460}, "with_anharmonicity_per_cm": 3403, "harmonic_with_D_per_cm": 2615, "normal_intensity_km_per_mol": {"r²SCAN+rVV10": 3.4, "rev-vdW-DF2": 0.4, "PBEsol": 0.3}, "in_plane_intensity_km_per_mol": {"PBEsol": 130}, "bond_Å": {"r²SCAN+rVV10": 1.009, "rev-vdW-DF2": 1.018, "PBEsol": 1.021}, "force_constant_eV_per_Å2": 42.1, "hydrogen_bond": "2.03 Å from H to O"}, {"assignment": "O–H stretch of hydrogen-bonded OH on Si", "at": "O111", "share_percent": 67, "mixed_with": "N–H stretch of hydrogen-bonded NH on two Si (32%)", "modes": 1, "harmonic_per_cm": {"r²SCAN+rVV10": 3576, "rev-vdW-DF2": 3409, "PBEsol": 3315}, "with_anharmonicity_per_cm": 3376, "harmonic_with_D_per_cm": 2604, "normal_intensity_km_per_mol": {"r²SCAN+rVV10": 18, "rev-vdW-DF2": 13, "PBEsol": 33}, "in_plane_intensity_km_per_mol": {"PBEsol": 1100}, "bond_Å": {"r²SCAN+rVV10": 0.973, "rev-vdW-DF2": 0.986, "PBEsol": 0.993}, "force_constant_eV_per_Å2": 43.7, "hydrogen_bond": "2.07 Å from H to N"}, {"assignment": "N–H stretch of NH on two Si", "at": "N83 N85", "modes": 2, "harmonic_per_cm": {"r²SCAN+rVV10": 3515, "rev-vdW-DF2": 3413, "PBEsol": 3437}, "range_per_cm": [3510, 3520], "by_field_per_cm": {"normal": 3518, "in_plane": 3513}, "with_anharmonicity_per_cm": 3358, "harmonic_with_D_per_cm": 2568, "normal_intensity_km_per_mol": {"r²SCAN+rVV10": 27, "rev-vdW-DF2": 32, "PBEsol": 41}, "in_plane_intensity_km_per_mol": {"PBEsol": 480}, "bond_Å": {"r²SCAN+rVV10": 1.015, "rev-vdW-DF2": 1.025, "PBEsol": 1.025}, "force_constant_eV_per_Å2": 41.1}, {"assignment": "symmetric N–H stretch of NH₂ on Si", "at": "N106 N113", "modes": 2, "harmonic_per_cm": {"r²SCAN+rVV10": 3511, "rev-vdW-DF2": 3406, "PBEsol": 3414}, "range_per_cm": [3506, 3526], "by_field_per_cm": {"normal": 3520, "in_plane": 3509}, "with_anharmonicity_per_cm": 3354, "harmonic_with_D_per_cm": 2540, "normal_intensity_km_per_mol": {"r²SCAN+rVV10": 16, "rev-vdW-DF2": 16, "PBEsol": 23}, "in_plane_intensity_km_per_mol": {"PBEsol": 140}, "bond_Å": {"r²SCAN+rVV10": 1.011, "rev-vdW-DF2": 1.021, "PBEsol": 1.022}, "force_constant_eV_per_Å2": 42.2}, {"assignment": "N–H stretch of hydrogen-bonded NH on two Si", "at": "N79", "modes": 1, "harmonic_per_cm": {"r²SCAN+rVV10": 3402, "rev-vdW-DF2": 3287, "PBEsol": 3246}, "with_anharmonicity_per_cm": 3222, "harmonic_with_D_per_cm": 2490, "normal_intensity_km_per_mol": {"r²SCAN+rVV10": 12, "rev-vdW-DF2": 12, "PBEsol": 11}, "in_plane_intensity_km_per_mol": {"PBEsol": 890}, "bond_Å": {"r²SCAN+rVV10": 1.019, "rev-vdW-DF2": 1.029, "PBEsol": 1.034}, "force_constant_eV_per_Å2": 38.7, "hydrogen_bond": "2.09 Å from H to N"}, {"assignment": "scissor of NH₂ on Si", "at": "N106 N113", "modes": 2, "harmonic_per_cm": {"r²SCAN+rVV10": 1579, "rev-vdW-DF2": 1535, "PBEsol": 1511}, "range_per_cm": [1570, 1581], "by_field_per_cm": {"normal": 1580, "in_plane": 1574}, "harmonic_with_D_per_cm": 1185, "normal_intensity_km_per_mol": {"r²SCAN+rVV10": 71, "rev-vdW-DF2": 63, "PBEsol": 67}, "in_plane_intensity_km_per_mol": {"PBEsol": 13}}, {"assignment": "bend of NH on two Si", "at": "N79 N81 N83 N85", "share_percent": 79, "mixed_with": "antisymmetric Si–N stretch of NH on two Si (17%)", "modes": 4, "harmonic_per_cm": {"r²SCAN+rVV10": 1155, "rev-vdW-DF2": 1127, "PBEsol": 1118}, "range_per_cm": [1118, 1173], "normal_intensity_km_per_mol": {"r²SCAN+rVV10": 59, "rev-vdW-DF2": 51, "PBEsol": 59}, "in_plane_intensity_km_per_mol": {"PBEsol": 1400}}, {"assignment": "bend of OH on Si", "at": "O102 O111", "share_percent": 64, "modes": 2, "harmonic_per_cm": {"r²SCAN+rVV10": 1012, "rev-vdW-DF2": 1000, "PBEsol": 1025}, "range_per_cm": [999, 1021], "by_field_per_cm": {"normal": 1020, "in_plane": 1006}, "normal_intensity_km_per_mol": {"r²SCAN+rVV10": 180, "rev-vdW-DF2": 150, "PBEsol": 130}, "in_plane_intensity_km_per_mol": {"PBEsol": 150}}, {"assignment": "Si–O stretch of OH on Si", "at": "O102 O104 O109 O111", "share_percent": 43, "modes": 3, "harmonic_per_cm": {"r²SCAN+rVV10": 958, "rev-vdW-DF2": 938, "PBEsol": 937}, "range_per_cm": [945, 965], "by_field_per_cm": {"normal": 946, "in_plane": 962}, "normal_intensity_km_per_mol": {"r²SCAN+rVV10": 170, "rev-vdW-DF2": 140, "PBEsol": 130}, "in_plane_intensity_km_per_mol": {"PBEsol": 490}, "bond_Å": {"r²SCAN+rVV10": 1.626, "rev-vdW-DF2": 1.64, "PBEsol": 1.633}, "force_constant_eV_per_Å2": 27.3}, {"assignment": "bend of OH on Si", "at": "O104", "share_percent": 47, "mixed_with": "antisymmetric Si–N stretch of NH on two Si (27%)", "modes": 1, "harmonic_per_cm": {"r²SCAN+rVV10": 918, "rev-vdW-DF2": 910}, "normal_intensity_km_per_mol": {"r²SCAN+rVV10": 0.1, "rev-vdW-DF2": 0.0}}, {"assignment": "antisymmetric Si–N stretch of NH on two Si", "at": "N81 N83 N85", "share_percent": 41, "mixed_with": "Si–N stretch of NH₂ on Si (18%)", "modes": 3, "harmonic_per_cm": {"r²SCAN+rVV10": 901, "rev-vdW-DF2": 873, "PBEsol": 887}, "range_per_cm": [875, 923], "by_field_per_cm": {"normal": 916, "in_plane": 898}, "normal_intensity_km_per_mol": {"r²SCAN+rVV10": 66, "rev-vdW-DF2": 71, "PBEsol": 54}, "in_plane_intensity_km_per_mol": {"PBEsol": 120}, "bond_Å": {"r²SCAN+rVV10": 1.716, "rev-vdW-DF2": 1.728, "PBEsol": 1.724}, "force_constant_eV_per_Å2": 19.7}, {"assignment": "rock of NH₂ on Si", "at": "N106", "share_percent": 50, "mixed_with": "motion of the slab's own bonds (17%)", "modes": 1, "harmonic_per_cm": {"r²SCAN+rVV10": 892, "rev-vdW-DF2": 875, "PBEsol": 871}, "normal_intensity_km_per_mol": {"r²SCAN+rVV10": 0.1, "rev-vdW-DF2": 0.1, "PBEsol": 6.4}, "in_plane_intensity_km_per_mol": {"PBEsol": 22}}, {"assignment": "Si–O stretch of OH on Si", "at": "O102 O104", "share_percent": 55, "modes": 2, "harmonic_per_cm": {"r²SCAN+rVV10": 886, "rev-vdW-DF2": 861, "PBEsol": 875}, "range_per_cm": [861, 890], "by_field_per_cm": {"normal": 863, "in_plane": 888}, "normal_intensity_km_per_mol": {"r²SCAN+rVV10": 12, "rev-vdW-DF2": 0.9, "PBEsol": 2.3}, "in_plane_intensity_km_per_mol": {"PBEsol": 290}, "bond_Å": {"r²SCAN+rVV10": 1.636, "rev-vdW-DF2": 1.65, "PBEsol": 1.641}, "force_constant_eV_per_Å2": 25.5}, {"assignment": "Si–N stretch of NH₂ on Si", "at": "N106 N113", "share_percent": 40, "modes": 2, "harmonic_per_cm": {"r²SCAN+rVV10": 884, "rev-vdW-DF2": 860, "PBEsol": 860}, "range_per_cm": [879, 909], "by_field_per_cm": {"normal": 904, "in_plane": 881}, "normal_intensity_km_per_mol": {"r²SCAN+rVV10": 48, "rev-vdW-DF2": 63, "PBEsol": 52}, "in_plane_intensity_km_per_mol": {"PBEsol": 450}, "bond_Å": {"r²SCAN+rVV10": 1.702, "rev-vdW-DF2": 1.715, "PBEsol": 1.714}, "force_constant_eV_per_Å2": 23.8}, {"assignment": "rock of NH₂ on Si", "at": "N106 N113", "share_percent": 41, "mixed_with": "bend of OH on Si (17%)", "modes": 1, "harmonic_per_cm": {"r²SCAN+rVV10": 855, "rev-vdW-DF2": 834, "PBEsol": 833}, "normal_intensity_km_per_mol": {"r²SCAN+rVV10": 15, "rev-vdW-DF2": 25, "PBEsol": 16}, "in_plane_intensity_km_per_mol": {"PBEsol": 180}}, {"assignment": "bend of OH on Si", "at": "O109", "share_percent": 39, "mixed_with": "rock of NH₂ on Si (18%); antisymmetric Si–N stretch of NH on two Si (17%)", "modes": 1, "harmonic_per_cm": {"r²SCAN+rVV10": 851, "rev-vdW-DF2": 831, "PBEsol": 829}, "normal_intensity_km_per_mol": {"r²SCAN+rVV10": 13, "rev-vdW-DF2": 0.4, "PBEsol": 23}, "in_plane_intensity_km_per_mol": {"PBEsol": 160}}, {"assignment": "symmetric Si–N stretch of NH on two Si", "at": "N85", "share_percent": 63, "coupling_percent": 4, "modes": 1, "harmonic_per_cm": {"r²SCAN+rVV10": 803, "rev-vdW-DF2": 781, "PBEsol": 785}, "normal_intensity_km_per_mol": {"r²SCAN+rVV10": 9.9, "rev-vdW-DF2": 9.2, "PBEsol": 9.2}, "in_plane_intensity_km_per_mol": {"PBEsol": 4.6}, "bond_Å": {"r²SCAN+rVV10": 1.711, "rev-vdW-DF2": 1.724, "PBEsol": 1.722}, "force_constant_eV_per_Å2": 20.3}], "strongest_left_out_for_their_coupling": ["bend of NH on two Si", "wag of NH₂ on Si", "symmetric Si–N stretch of NH on two Si", "torsion of OH on Si", "Si–N stretch of NH on two Si", "skeletal bend at Si on three N and O"], "agreement": "rev-vdW-DF2's wavenumbers lie a mean 2.8% below r²SCAN+rVV10's, and it agrees on the order of 61 of 62 pairs of bands 20 to 200 cm⁻¹ apart. PBEsol's wavenumbers lie a mean 3.1% below r²SCAN+rVV10's, and it agrees on the order of 47 of 54 pairs of bands 20 to 200 cm⁻¹ apart.", "positions_Å": "Si73 1.37 7.67 13.52; Si75 6.45 8.10 13.47; Si76 7.71 5.06 13.73; N79 4.77 8.21 13.70; Si80 0.40 11.66 13.98; N81 0.60 4.57 13.90; Si82 2.24 5.01 14.21; N83 2.08 11.47 14.27; Si84 6.00 2.38 14.14; N85 2.35 6.68 14.53; H98 4.24 7.46 14.15; H99 2.21 6.92 15.51; H100 2.28 10.74 14.95; H101 0.33 3.68 14.29; O102 0.49 8.47 14.65; H103 -0.14 9.10 14.26; O104 7.34 8.53 14.77; H105 7.74 7.78 15.24; N106 8.30 5.26 15.31; H107 8.06 4.57 16.01; H108 9.26 5.55 15.42; O109 -0.35 11.75 15.41; H110 -1.31 11.65 15.40; O111 2.82 4.14 15.46; H112 3.34 3.37 15.17; N113 6.30 2.20 15.81; H114 5.90 2.86 16.47; H115 6.24 1.26 16.19"}, "run_times": ["r²SCAN+rVV10 relaxation in VASP, after a rough warm-up in PBEsol (115 atoms): 1,946 s on 32 vCPUs (AMD EPYC).", "r²SCAN+rVV10 force constants and dipole derivatives by finite differences in VASP, after a rough warm-up in PBEsol, 4 runs (115 atoms): 4,272 to 7,814 s each on 32 vCPUs (AMD EPYC).", "rev-vdW-DF2 relaxation in VASP, after a rough warm-up in PBEsol (115 atoms): 3,125 s on 16 vCPUs (AMD EPYC).", "rev-vdW-DF2 force constants and dipole derivatives by finite differences in VASP, after a rough warm-up in PBEsol, 4 runs (115 atoms): 3,454 to 5,701 s each on 16 vCPUs (AMD EPYC, Intel Xeon).", "PBEsol relaxation in VASP, after a rough warm-up in PBEsol (115 atoms): 1,360 s on 16 vCPUs (AMD EPYC).", "PBEsol force constants and dipole derivatives by finite differences in VASP, after a rough warm-up in PBEsol, 4 runs (115 atoms): 2,091 to 3,230 s each on 16 vCPUs (AMD EPYC, Intel Xeon).", "PBEsol Born charges by perturbation theory in VASP, after a rough warm-up in PBEsol (115 atoms): 1,505 s on 16 vCPUs (AMD EPYC)."]}